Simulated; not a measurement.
{"formula": "La3Ge3Si2", "space_group": "Cmcm", "property": "plasma frequency and Fermi velocity", "method": {"name": "r²SCAN", "program": "The DFT code and BoltzTraP2 26.3.1", "known_error": "In our tests on 28 metals, its plasma frequencies missed the measured ones by 13% in the median and were mostly too high, most of all in the magnets Fe and FeSn, at 1.7 and 2.6 times the measured."}, "notes": ["BoltzTraP2 interpolated the bands from 1730 irreducible k-points. The sums over the Fermi surface are at 300 K, without spin–orbit coupling. The plasma frequency is Drude's, unscreened. All electrons are taken to have one mean free path λ, which isn't calculated. Correlations that make electrons heavier are left out."], "structure": {"cell": {"a": 4.246, "b": 11.307, "c": 16.133}, "sites": [["La", "4c", 0, 0.0591, 0.25], ["La", "8f", 0, 0.3539, 0.0884], ["Ge", "4c", 0, 0.7804, 0.25], ["Ge", "8f", 0, 0.075, 0.0587], ["Si", "8f", 0, 0.3539, 0.6252]], "relaxed_in": "r²SCAN", "starting_structure": "a calculated one from the Alexandria database"}, "values": {"plasma_frequency_eV": 2.92, "rms_fermi_velocity_1e5_m_per_s": 4.02, "resistivity_times_mean_free_path_1e-16_ohm_m2": 25.2, "lowest_plasma_frequency_eV": 2.01, "highest_plasma_frequency_eV": 3.64, "resistivity_times_mean_free_path_along_best_axis_1e-16_ohm_m2": 16.4, "resistivity_times_mean_free_path_along_worst_axis_1e-16_ohm_m2": 45.4}, "ground_state": {"method": "r²SCAN", "program": "dft", "energy_above_hull_meV_per_atom": 82, "magnetic_order": "none"}, "notes_on_the_results": {"notes": ["The plasma frequency is 3.64 eV along c, 2.89 along a and 2.01 along b, with a root mean square of 2.92. On their own k-mesh, these sums have 0.49 states per eV and atom at the Fermi level.", "The resistivity times λ is 16.4 × 10⁻¹⁶ Ω m² along c, 27.7 along a and 45.4 along b, with a harmonic mean of 25.2."]}, "run_times": {"this_property": ["r²SCAN single point with band energies, 10 runs (16 atoms, 120 k-points): from 10 s (bands at 50 k-points) to 1.9 min (bands at 700 k-points) on 16 vCPUs, summing to 7.8 min.", "BoltzTraP2, band interpolation and Boltzmann transport, 5 runs (16 atoms): from 2 s (8 bands, 50 irreducible k-points) to 15 s (9 bands, 1,730 irreducible k-points) on 4 vCPUs (Intel Xeon), summing to 26 s.", "Together these used 2.1 vCPU-hours."]}}